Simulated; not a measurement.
{"formula": "CsZnBP2O8", "space_group": "P-1", "property": "relaxed structure and formation energy", "method": {"name": "r²SCAN", "program": "dft", "known_error": "On oxides and halides in our tests, it missed measured formation enthalpies by 0.07 eV per atom and volumes by 1% on average. Its competing phases and elements may have used any of our builds. Put on one zero, their energies agreed within 0.13 meV per atom in nine of ten, but about one magnetic run in fifty ended in another state."}, "notes": ["A learned potential took the relaxation's first steps, and DFT finished it. No distortion of lower symmetry was looked for, except any that an order of spins or orbitals brings, so the crystal may be unstable against one.", "The hull is built from a list of measured and predicted phases of these elements, in the same method. Most of those were relaxed by a learned potential and then loosely by DFT, which in a few left the potential's cell as it was.", "A label such as P1 counts that element's sites, in the structure's order.", "Our list of phases has no other structure of this formula, so none was compared.", "The gap in r²SCAN is typically 20 to 30% too narrow, by our tests."], "structure": {"cell": {"a": 7.53, "b": 7.903, "c": 8.032, "alpha": 117.93, "beta": 102.84, "gamma": 104.64}, "sites": [["Cs", "2i", 0.2377, 0.3494, 0.0939], ["Zn", "2i", 0.2965, 0.7077, 0.7572], ["B", "2i", 0.2028, 0.9342, 0.4336], ["P", "2i", 0.0567, 0.2279, 0.4346], ["P", "2i", 0.4601, 0.901, 0.2277], ["O", "2i", 0.0475, 0.7602, 0.4147], ["O", "2i", 0.0851, 0.8029, 0.7555], ["O", "2i", 0.1019, 0.0297, 0.3499], ["O", "2i", 0.2476, 0.426, 0.5492], ["O", "2i", 0.2979, 0.8302, 0.3011], ["O", "2i", 0.3428, 0.0917, 0.6469], ["O", "2i", 0.399, 0.7203, 0.0086], ["O", "2i", 0.4867, 0.1108, 0.2576]], "relaxed_in": "r²SCAN", "before_relaxation": {"source": "a measured one from the Crystallography Open Database", "space_group": "P-1", "cell": {"a": 7.506, "b": 7.914, "c": 8.038, "alpha": 118.05, "beta": 102.96, "gamma": 104.5}, "sites": [["Cs", "2i", 0.2351, 0.3532, 0.095], ["Zn", "2i", 0.2985, 0.7067, 0.7566], ["B", "2i", 0.1996, 0.9315, 0.4288], ["P", "2i", 0.0579, 0.2288, 0.4372], ["P", "2i", 0.4596, 0.9022, 0.2284], ["O", "2i", 0.0458, 0.7584, 0.4128], ["O", "2i", 0.0825, 0.7957, 0.7498], ["O", "2i", 0.0996, 0.03, 0.3488], ["O", "2i", 0.251, 0.4242, 0.5526], ["O", "2i", 0.2924, 0.828, 0.294], ["O", "2i", 0.3452, 0.0905, 0.6445], ["O", "2i", 0.4032, 0.7231, 0.0093], ["O", "2i", 0.4876, 0.1115, 0.2602]]}}, "values": {"formation_energy_eV_per_atom": -2.422, "energy_above_hull_meV_per_atom": 0, "cohesive_energy_eV_per_atom": 5.33, "band_gap_eV": 5.78, "gap_is_direct": false, "least_direct_gap_eV": 5.85, "density_g_per_cm3": 3.54, "volume_Å3_per_atom": 14.41, "magnetic_order": "none", "dimensions_of_bonding": 3, "is_polar": false, "nearest_neighbours_Å": {"B–O": 1.46, "P–O": 1.51, "Zn–O": 1.92, "Cs–O": 3.13}, "neighbours": {"Cs": "11 O at 3.13 to 3.73 Å and 1 Zn at 3.66 Å [4 more O at 3.90 to 4.02 Å]", "Zn": "4 O at 1.92 to 1.95 Å [ZnO₄ tetrahedron, angles 102 to 121°]", "B": "4 O (3 at 1.46 and 1 at 1.48 Å)", "P1 and P2": "4 O at 1.51 to 1.57 Å", "O1 and O6": "1 B at 1.46 to 1.48 Å, 1 P at 1.56 to 1.57 Å (B–O–P 128 to 129°) and 1 Cs at 3.59 to 3.73 Å", "O2, O4 and O7": "1 P at 1.51 to 1.53 Å, 1 Zn at 1.92 to 1.94 Å (P–O–Zn 124 to 128°) and 2 Cs at 3.13 to 3.63 Å", "O3 and O5": "1 B at 1.46 Å, 1 P at 1.55 to 1.56 Å (B–O–P 136 to 137°) and 1 Cs at 3.21 Å", "O8": "1 P at 1.51 Å, 1 Zn at 1.95 Å (P–O–Zn 127°) and 1 Cs at 3.44 Å"}, "shortest_distances_of_other_pairs_Å": {"Cs–P": 3.71, "Cs–B": 3.88}, "lowest_mixture_of_other_formulas": [{"formula": "CsZnPO4", "space_group": "P2_1/c", "share_of_atoms": 0.538, "formation_energy_eV_per_atom": -2.316, "structure_is_from": "the Materials Project"}, {"formula": "BPO4", "space_group": "I-4", "share_of_atoms": 0.462, "formation_energy_eV_per_atom": -2.48, "structure_is_from": "the Materials Project"}], "energy_above_that_mixture_meV_per_atom": -30}, "measured": ["Measured at an unlisted temperature: a = 7.506 Å, b = 7.914 Å, c = 8.038 Å, α = 118.05°, β = 102.96° and γ = 104.50° (Angew. Chem. Int. ed. 38, 3642, 1999; COD 1511081). The relaxed volume is 0.2% larger. In the measured cell, the relaxed fractional coordinates put every atom within 0.06 Å of its measured place.", "Measured: density 3.545 g/cm³ (triclinic, calculated from X-ray cell).", "Measured: volume 14.38 Å³/atom (diffraction)."], "notes_on_the_results": {"notes": ["Through its 4 O, Zn shares corners with 4 P. Through its 4 O, B shares corners with 4 P. Through its 4 O, each P shares corners with 2 Zn and 2 B. That count leaves out Cs.", "The formation energy is relative to bcc Cs, hcp Zn, α-rhombohedral B, black P (measured enthalpies usually start from red P or else from white P, which lies higher) and O₂ molecules.", "The relaxed crystal is itself among the listed phases, one from the Materials Project, and the Materials Project or the COD lists a sample in its space group.", "No moments survive from a start with parallel spins.", "The band gap is indirect, from a point near k = (0.06, 0.14, −0.53) to Γ. The least direct gap lies at Γ. Here k is in the reciprocal axes of the conventional cell."]}, "run_times": {"relaxation_and_ground_state": ["The learned potential PET-MAD, first guess at the structure, which DFT may not use (26 atoms): 14 s on 4 vCPUs (AMD EPYC).", "r²SCAN single point, 2 runs (26 atoms): 9 s (3×3×3 k-mesh, spin-polarised) and 16 s (5×5×5 k-mesh) on 16 vCPUs (AMD EPYC).", "r²SCAN relaxation (26 atoms, 3×3×3 k-mesh, 6 steps): 11 s on 16 vCPUs (AMD EPYC).", "r²SCAN single point with band energies, 2 runs (26 atoms, 3×3×3 k-mesh): 11 s (bands at 45 k-points) and 23 s (bands at 125 k-points) on 16 vCPUs (AMD EPYC).", "Together these used 20 vCPU-minutes."]}}